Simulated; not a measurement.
{"material": "amorphous As₃₀Ge₁₂S₃₂Te₂₆", "nominal_atomic_percent": {"As": 30.0, "Ge": 12.0, "S": 32.0, "Te": 26.0}, "how_its_cells_were_made": "A learned potential (a NEP) cooled 6 melts of about 100 atoms (starting temperature 1200 K) at 0.7 K/ps, under 0.3 GPa, and another, PET-MAD, annealed them. VASP, in r²SCAN+rVV10 without spin, then relaxed each glass's atoms and volume at 0 K. The melts were cooled under a load, which was chosen to bring six trial glasses near their measured densities. So fast a quench leaves more disorder than a real glass has, and the composition may really crystallise or unmix.", "cell": "Number 3 of 6. One cell's values scatter about the glass's.", "atoms_in_the_cell": {"As": 30, "Ge": 12, "S": 32, "Te": 26}, "structure": {"method": "A learned potential's quench, last relaxed in r²SCAN+rVV10 by our DFT code.", "cubic_cell_side_angstrom": 14.214, "positions_angstrom": {"As": [[8.77, 10.98, 9.33], [4.3, 0.54, 4.71], [11.54, 5.71, 3.52], [4.34, 12.16, 4.61], [5.81, 1.13, 0.73], [13.46, 13.99, 12.93], [2.55, 5.91, 13.33], [13.19, 6.88, 8.77], [2.72, 0.77, 13.32], [10.41, 5.76, 5.84], [12.21, 0.08, 4.88], [3.1, 11.71, 10.38], [11.99, 9.99, 12.85], [14.06, 13.32, 7.77], [6.91, 11.94, 13.14], [0.22, 10.43, 12.41], [2.37, 3.77, 10.25], [9.74, 6.27, 9.46], [3.63, 2.3, 0.91], [11.42, 8.05, 10.06], [8.12, 4.4, 3.5], [5.39, 12.87, 0.79], [1.29, 10.61, 4.89], [3.91, 8.31, 6.24], [0.87, 4.93, 5.15], [1.41, 5.87, 11.15], [12.51, 13.56, 2.49], [9.19, 0.91, 1.53], [1.72, 8.14, 5.15], [2.55, 7.27, 2.99]], "Ge": [[13.89, 9.68, 1.64], [3.02, 9.49, 13.29], [5.34, 12.0, 7.72], [7.34, 8.13, 10.82], [10.44, 13.71, 8.79], [1.41, 2.54, 12.19], [5.36, 5.71, 1.29], [6.32, 8.79, 0.02], [6.17, 0.67, 3.09], [5.37, 0.83, 9.46], [7.49, 8.97, 7.18], [8.24, 0.64, 11.76]], "S": [[13.58, 10.56, 3.68], [0.87, 0.16, 0.26], [0.05, 13.77, 5.55], [7.26, 7.02, 0.87], [0.19, 12.47, 11.46], [1.1, 10.87, 0.32], [8.42, 6.25, 11.3], [2.49, 5.07, 3.49], [5.23, 11.18, 9.75], [6.05, 0.19, 11.51], [3.65, 11.68, 12.55], [6.83, 12.74, 2.58], [6.37, 7.93, 8.8], [9.23, 1.08, 9.75], [6.71, 10.89, 6.34], [11.84, 10.09, 0.87], [4.44, 9.5, 0.97], [7.88, 10.36, 0.27], [7.45, 7.53, 5.47], [10.71, 11.89, 10.02], [5.57, 8.38, 12.14], [6.78, 3.89, 1.81], [9.31, 13.16, 6.92], [13.77, 1.46, 11.47], [8.79, 9.76, 11.23], [2.58, 11.61, 3.3], [8.87, 13.17, 13.11], [3.34, 12.05, 6.71], [9.57, 9.42, 7.81], [6.35, 14.01, 7.72], [12.38, 0.52, 8.38], [9.95, 4.75, 2.2]], "Te": [[0.48, 9.02, 9.16], [8.37, 2.94, 13.01], [5.51, 8.19, 4.16], [5.98, 3.36, 9.37], [2.88, 0.14, 9.72], [7.29, 3.56, 7.01], [0.64, 4.21, 14.02], [12.4, 7.49, 6.31], [4.74, 4.51, 12.97], [1.69, 2.7, 6.25], [13.23, 3.71, 3.67], [9.95, 12.78, 2.42], [11.15, 4.11, 9.98], [2.81, 7.59, 9.71], [3.83, 5.77, 7.12], [5.18, 4.25, 5.26], [10.93, 3.89, 12.82], [2.42, 1.16, 3.07], [11.72, 1.55, 1.28], [10.97, 11.95, 5.59], [0.37, 3.35, 8.56], [8.49, 1.71, 4.09], [0.15, 7.18, 1.79], [11.14, 3.55, 6.83], [12.92, 10.94, 7.28], [12.24, 7.41, 12.45]]}}, "density": {"method": "The volume that VASP's r²SCAN+rVV10 gave after the learned potential's quench.", "known_error": "It was about 4% under the measured density in 32 chalcogenide glasses and films.", "g_per_cm3": 4.31}, "thermal_conductivity": {"method": "Calculated by the harmonic theory of Allen and Feldman, in r²SCAN+rVV10 without spin, by our plane-wave PAW DFT code. That relaxed the cell's atoms again at its volume, to 0.003 eV/Å, and found its force constants by perturbation theory, at 300 eV and Γ. They were interpolated to 4×4×4 wavevectors, with the long-ranged forces of the Born charges. A mode's diffusivity sums its couplings to the others by the heat flux, and we gave that sum's delta function a Gaussian's standard deviation of 0.46 meV, which is four spacings of the lower half of the modes. The modes have Bose–Einstein statistics, and the structure is frozen at every temperature. Anharmonicity, the long free paths of sound waves, any electrons' heat and a film's interfaces are left out.", "known_error": "It usually reads low, and it failed its check on changes. For about 35 chalcogenide glasses and films at room temperature, it gave a median of about 0.75 of the measured value, and 0.6 to 1.15 for eight in ten. Most bulk selenides read about 0.7, as did Ge₂Sb₂Te₅, the best-measured film, while one laboratory's films and two Te-rich glasses mostly read high. It followed the changes among bulk Ge–Ga–Se glasses, but among like tellurides it did worse than assuming none. Other temperatures are unchecked, and many such glasses soften or crystallise below 600 K.", "cautions": ["Some of these results are doubtful; see the notes after them."], "at_300_k_w_per_m_k": 0.147, "along_x_y_and_z_at_300_k_w_per_m_k": [0.136, 0.146, 0.159], "by_temperature_w_per_m_k": {"100 K": 0.131, "150 K": 0.14, "200 K": 0.143, "250 K": 0.146, "300 K": 0.147, "400 K": 0.148, "500 K": 0.149, "600 K": 0.149}, "notes_on_the_results": {"cautions": ["In this cell, some interpolated modes away from Γ are imaginary, and are left out."]}}, "dielectric_response": {"method": "Perturbation theory in r²SCAN+rVV10 by our DFT code, on one shifted k-point, with the ions' part from the harmonic modes at Γ. One soft mode can dominate that part in a cell.", "known_error": "These weren't checked against measurements, and defect levels in a quenched cell's gap can inflate them. In 99 chalcogenide cells the electronic constant was a median 6% above that of a method in VASP, and the static one 9%. In this cell, the program warned that the k-points may be too few for this response.", "electronic_dielectric_constant": 10.0, "static_dielectric_constant": 15.6, "mean_born_charges_e": {"As": 1.08, "Ge": 2.65, "S": -1.63, "Te": -0.46}}, "run_times": ["r²SCAN+rVV10 relaxation, perturbation theory with a field and Allen–Feldman sums in our DFT code (100 atoms): 978 s on 16 vCPUs (AMD EPYC)."]}